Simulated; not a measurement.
{"formula": "Rb2CdNiF6", "space_group": "Fm-3m", "property": "altermagnetism and spin splitting", "method": {"name": "r²SCAN+U (U = 2.4 eV on Ni)", "program": "dft", "known_error": "Its classing of a given order agreed with a second analysis for all 137 antiferromagnets in our tests, so it is as sure as the calculated order and structure."}, "notes": ["The remaining notes are on the crystal's structure and ground state.", "In our tests on five chlorides and bromides, the gap in r²SCAN with a U was up to 1.5 eV too narrow. We have tested no fluoride, whose gap may be several eV too narrow.", "r²SCAN+U can choose the wrong magnetic order, or give one to a crystal that really has none."], "caution": "The crystal's structure or ground state is in some doubt; see the notes after the results.", "structure": {"cell": {"a": 8.472}, "sites": [["Rb", "8c", 0.25, 0.25, 0.25], ["Cd", "4a", 0, 0, 0], ["Ni", "4b", 0.5, 0.5, 0.5], ["F", "24e", 0.2619, 0, 0]], "relaxed_in": "r²SCAN+U (U = 2.4 eV on Ni)", "starting_structure": "a calculated one from the Alexandria database"}, "values": {"is_altermagnet": false, "largest_spin_moment_within_a_sphere_μB": 1.75}, "ground_state": {"method": "r²SCAN+U", "program": "dft", "energy_above_hull_meV_per_atom": 0, "magnetic_order": "antiferromagnetic"}, "notes_on_the_results": {"notes": ["In the calculated order, spins are opposed in 2/3 of the Ni–Ni pairs at 5.99 Å and in none at 8.47 Å. The real crystal's pattern can be another.", "It isn't an altermagnet, since a translation takes one spin's atoms to the other's, which makes the two spins' bands the same at every k-point. None of the orders that were searched is one.", "The remaining notes are on the crystal's structure and ground state.", "In rougher runs, whose k-points may differ, another magnetic order lies only 1.0 meV per Ni above the one that is given, and has a gap in r²SCAN+U that is about 0.3 eV wider."]}}